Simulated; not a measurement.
{"formula": "C13H16N2O4", "space_group": "P-1", "property": "relaxed structure and formation energy", "method": {"name": "r²SCAN+rVV10", "program": "dft", "known_error": "On molecular and organic crystals with hydrogen in our tests, none with a Hubbard U, it put 14 formation energies 0.1 eV per atom below their measured enthalpies, and made volumes 5% too small, on average. Its competing phases and elements may have used any of our builds. Put on one zero, their energies agreed within 0.13 meV per atom in nine of ten, but about one magnetic run in fifty ended in another state."}, "notes": ["The hull is built from a list of measured and predicted phases of these elements, in the same method. Most of those were relaxed by a learned potential and then loosely by DFT, which in a few left the potential's cell as it was.", "The formation energy leaves out zero-point energy, which matters with so much hydrogen.", "The cohesive energy is relative to free atoms, and not to free molecules.", "An organic compound can lie far above the hull and still keep, since its bonds change only over high barriers.", "The groups are judged by their atoms' distances, and leave out bonds to metals.", "A label such as C1 counts that element's sites, in the structure's order.", "The formation energy is relative to graphite, H₂ molecules, O₂ molecules and N₂ molecules.", "Our list of phases has no other structure of this formula, so none was compared.", "In a crystal of molecules, the gap in r²SCAN+rVV10 was typically 35 to 45% narrower than by G₀W₀ in our tests."], "caution": "Some of these results are doubtful; see the notes after them.", "structure": {"cell": {"a": 6.83, "b": 7.776, "c": 12.64, "alpha": 108.52, "beta": 105.63, "gamma": 91.51}, "sites": [["C", "2i", -0.0097, 0.1633, 0.1353], ["C", "2i", 0.0804, 0.2772, 0.7068], ["C", "2i", 0.1005, 0.7952, 0.2713], ["C", "2i", 0.1475, 0.7161, 0.1665], ["C", "2i", 0.1668, 0.2996, 0.2175], ["C", "2i", 0.2358, 0.9404, 0.3596], ["C", "2i", 0.3065, 0.5183, 0.397], ["C", "2i", 0.3249, 0.7782, 0.1502], ["C", "2i", 0.3423, 0.3326, 0.1854], ["C", "2i", 0.3656, 0.2293, 0.0688], ["C", "2i", 0.4131, 0.0041, 0.3441], ["C", "2i", 0.4606, 0.9231, 0.2391], ["C", "2i", 0.4766, 0.5553, 0.3647], ["H", "2i", 0.0332, 0.6988, 0.6253], ["H", "2i", 0.0241, 0.0245, 0.1295], ["H", "2i", 0.0439, 0.8286, 0.9523], ["H", "2i", 0.0501, 0.7879, 0.532], ["H", "2i", 0.0446, 0.6021, 0.0987], ["H", "2i", 0.1448, 0.814, 0.8345], ["H", "2i", 0.2002, 1.0015, 0.4411], ["H", "2i", 0.2648, 0.2687, -0.0009], ["H", "2i", 0.3172, 0.4594, 0.7732], ["H", "2i", 0.2893, 0.5922, 0.4819], ["H", "2i", 0.2781, 0.9257, 0.708], ["H", "2i", 0.3647, 0.7134, 0.0706], ["H", "2i", 0.3282, 0.0824, 0.0467], ["H", "2i", 0.3985, 0.3389, 0.5789], ["H", "2i", 0.523, 0.2556, 0.069], ["H", "2i", 0.5183, 0.1158, 0.4126], ["O", "2i", 0.1136, 0.2227, 0.6112], ["O", "2i", 0.131, 0.7634, 0.601], ["O", "2i", 0.202, 0.4087, 0.7974], ["O", "2i", 0.3698, 1.0214, 0.7801], ["N", "2i", 0.1531, 0.391, 0.3236], ["N", "2i", 0.4941, 0.4612, 0.26]], "relaxed_in": "r²SCAN+rVV10", "before_relaxation": {"source": "a measured one from the Crystallography Open Database", "space_group": "P-1", "cell": {"a": 7.239, "b": 8.013, "c": 13.094, "alpha": 106.01, "beta": 102.96, "gamma": 94.23}, "sites": [["C", "2i", 0.0027, 0.1964, 0.1351], ["C", "2i", 0.0708, 0.26, 0.6988], ["C", "2i", 0.1086, 0.8233, 0.2777], ["C", "2i", 0.1539, 0.7601, 0.1776], ["C", "2i", 0.1778, 0.3252, 0.2138], ["C", "2i", 0.24, 0.9517, 0.3665], ["C", "2i", 0.3089, 0.513, 0.3889], ["C", "2i", 0.3274, 0.8305, 0.1622], ["C", "2i", 0.3488, 0.367, 0.1828], ["C", "2i", 0.3715, 0.2899, 0.0674], ["C", "2i", 0.4123, 0.0212, 0.3501], ["C", "2i", 0.4565, 0.9599, 0.2506], ["C", "2i", 0.4742, 0.5571, 0.3567], ["H", "2i", 0.029, 0.689, 0.625], ["H", "2i", 0.0397, 0.0826, 0.1098], ["H", "2i", 0.0456, 0.7624, 0.9266], ["H", "2i", 0.057, 0.745, 0.544], ["H", "2i", 0.0703, 0.6718, 0.1208], ["H", "2i", 0.0953, 0.8114, 0.827], ["H", "2i", 0.2129, 0.9897, 0.4346], ["H", "2i", 0.2751, 0.3227, 0.0161], ["H", "2i", 0.2911, 0.3986, 0.7785], ["H", "2i", 0.3009, 0.5651, 0.4603], ["H", "2i", 0.3054, 0.9094, 0.7157], ["H", "2i", 0.356, 0.792, 0.0945], ["H", "2i", 0.3577, 0.1643, 0.0494], ["H", "2i", 0.4272, 0.3601, 0.5926], ["H", "2i", 0.4961, 0.3339, 0.0638], ["H", "2i", 0.4965, 0.1091, 0.4069], ["O", "2i", 0.1066, 0.218, 0.6089], ["O", "2i", 0.1306, 0.7456, 0.5971], ["O", "2i", 0.187, 0.375, 0.79], ["O", "2i", 0.375, 0.9794, 0.7718], ["N", "2i", 0.1605, 0.3945, 0.3161], ["N", "2i", 0.4939, 0.4839, 0.2562]]}}, "values": {"formation_energy_eV_per_atom": -0.315, "energy_above_hull_meV_per_atom": 156, "cohesive_energy_eV_per_atom": 4.85, "band_gap_eV": 2.92, "gap_is_direct": false, "least_direct_gap_eV": 2.93, "density_g_per_cm3": 1.44, "volume_Å3_per_atom": 8.69, "magnetic_order": "none", "covalent_groups_of_non_metals_per_formula_unit": {"C6H8N2": 1, "C7H6O3": 1, "H2O": 1}, "dimensions_of_bonding": 0, "is_polar": false, "nearest_neighbours_Å": {"H–O": 0.98, "C–H": 1.08, "C–O": 1.23, "C–N": 1.33, "C–C": 1.38}, "neighbours": {"C1 and C10": "3 H at 1.09 to 1.10 Å and 1 C at 1.49 Å", "C2": "2 O at 1.23 and 1.32 Å (123° apart) and 1 C at 1.47 Å", "C3": "3 C (2 at 1.40 and 1 at 1.47 Å)", "C4, C6, C8 and C11": "1 H at 1.08 Å and 2 C at 1.38 to 1.41 Å (C–C–C 120 to 121°)", "C5 and C9": "1 N at 1.33 to 1.34 Å and 2 C at 1.41 to 1.49 Å", "C7 and C13": "1 H at 1.08 Å, 1 N at 1.33 Å and 1 C at 1.38 Å (N–C–C 121°)", "C12": "1 O at 1.33 Å and 2 C at 1.40 and 1.41 Å", "H1": "1 O at 0.99 Å, facing 1 N at 1.79 Å (O–H···N 173°)", "H2, H3, H5, H6, H7, H8, H10, H12, H13, H14, H15 and H16": "1 C at 1.08 to 1.10 Å", "H4": "1 O at 0.98 Å, facing 1 O at 1.83 Å (O–H···O 167°)", "H9": "1 O at 1.03 Å, facing 1 N at 1.62 Å (O–H···N 178°)", "H11": "1 O at 1.01 Å, facing 1 O at 1.60 Å (O–H···O 175°)", "O1": "1 C at 1.23 Å", "O2": "2 H at 0.98 and 0.99 Å (106° apart)", "O3 and O4": "1 H at 1.01 to 1.03 Å and 1 C at 1.32 to 1.33 Å", "N1 and N2": "2 C at 1.33 to 1.34 Å (118 to 119° apart)"}, "lowest_mixture_of_other_formulas": [{"formula": "NH3·H2O", "space_group": "Pbca", "share_of_atoms": 0.4, "formation_energy_eV_per_atom": -0.675}, {"formula": "C", "share_of_atoms": 0.357}, {"formula": "H2O", "space_group": "R-3", "share_of_atoms": 0.171, "formation_energy_eV_per_atom": -1.067, "structure_is_from": "the Materials Project"}, {"formula": "CH4", "space_group": "I-43m", "share_of_atoms": 0.071, "formation_energy_eV_per_atom": -0.258, "structure_is_from": "the Materials Project"}], "energy_above_that_mixture_meV_per_atom": 156}, "measured": ["The calculation began from the structure of COD 7238496 (Luo et al., CrystEngComm, 2012, doi:10.1039/c2ce25767j)."], "notes_on_the_results": {"notes": ["DFT reaches this structure both by itself and after a learned potential has taken the relaxation's first steps. No distortion of lower symmetry was looked for, except any that an order of spins or orbitals brings, so the crystal may be unstable against one.", "The crystal's relaxation moved far from the starting structure.", "Its volume ends 14% smaller than in the measured structure from which it began. The calculation leaves out thermal and zero-point expansion.", "The strongest bonds, judged by their lengths, form separate C₆H₈N₂, C₇H₆O₃ and H₂O groups, and the shortest contact between those is H–O at 1.60 Å. Between atoms other than H it is O–O at 2.60 Å.", "No moments survive from a start with parallel spins.", "The band gap is indirect, from the zone-boundary point k = (0, 0, 0.5) to the zone-boundary point k = (0, 0.5, 0). The least direct gap lies at the zone-boundary point k = (0, 0.5, 0). Here k is in the reciprocal axes of the conventional cell."]}, "run_times": {"relaxation_and_ground_state": ["The learned potential PET-MAD, first guess at the structure, which DFT may not use (70 atoms): 76 s on 4 vCPUs (AMD EPYC).", "r²SCAN+rVV10 single point, 2 runs (70 atoms, 18 k-points, spin-polarised): 30 to 33 s each on 16 vCPUs (Intel Xeon).", "r²SCAN+rVV10 relaxation, 5 runs (70 atoms): from 13 s (12 k-points, 2 steps) to 71 s (18 k-points, 17 steps) on 16 vCPUs (Intel Xeon), summing to 3.2 min.", "r²SCAN+rVV10 single point with band energies, 2 runs (70 atoms, 18 k-points): 20 s (bands at 82 k-points) and 34 s (bands at 66 k-points) on 16 vCPUs.", "Together these used 87 vCPU-minutes."]}}